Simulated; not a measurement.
{"formula": "CaPdCuGa", "space_group": "R3m", "property": "relaxed structure and formation energy", "method": {"name": "r²SCAN", "program": "dft", "known_error": "On alloys and other crystals with few anions or none in our tests, it missed measured formation enthalpies by 0.05 eV per atom and volumes by 1.5% on average. Its competing phases and elements may have used any of our builds. Put on one zero, their energies agreed within 0.13 meV per atom in nine of ten, but about one magnetic run in fifty ended in another state."}, "notes": ["A learned potential took the relaxation's first steps, and DFT finished it. No distortion of lower symmetry was looked for, except any that an order of spins or orbitals brings, so the crystal may be unstable against one.", "The hull is built from a list of measured and predicted phases of these elements, in the same method. Most of those were relaxed by a learned potential and then loosely by DFT, which in a few left the potential's cell as it was.", "In our tests the cohesive energies of 22 transition metals missed by 0.4 eV per atom on average, and a compound carries its elements' errors in proportion.", "The states at the Fermi level are averaged over about 0.1 eV.", "The formation energy is relative to fcc Ca, fcc Pd (ferromagnetic in r²SCAN, unlike the real metal; the moments lower that metal by about 10 meV per Pd atom), fcc Cu and α-Ga.", "Our list of phases has no other structure of this formula, so none was compared."], "structure": {"cell": {"a": 4.305, "c": 14.793}, "sites": [["Ca", "3a", 0, 0, 0], ["Pd", "3a", 0, 0, 0.1961], ["Cu", "3a", 0, 0, 0.807], ["Ga", "3a", 0, 0, 0.5043]], "relaxed_in": "r²SCAN", "before_relaxation": {"source": "a calculated one from the Alexandria database", "space_group": "R3m", "cell": {"a": 4.341, "c": 14.936}, "sites": [["Ca", "3a", 0, 0, 0], ["Pd", "3a", 0, 0, 0.1981], ["Cu", "3a", 0, 0, 0.8044], ["Ga", "3a", 0, 0, 0.5034]]}}, "values": {"formation_energy_eV_per_atom": -0.513, "energy_above_hull_meV_per_atom": 66, "cohesive_energy_eV_per_atom": 3.74, "band_gap_eV": 0.0, "states_at_fermi_level_per_eV_per_atom": 0.45, "unenhanced_sommerfeld_coefficient_mJ_per_K2_per_mol_of_atoms": 1.06, "density_g_per_cm3": 5.87, "volume_Å3_per_atom": 19.78, "magnetic_order": "none", "dimensions_of_bonding": 3, "is_polar": true, "nearest_neighbours_Å": {"Pd–Ga": 2.51, "Cu–Ga": 2.53, "Ca–Cu": 2.86}, "neighbours": {"Ca": "4 Cu (1 at 2.86 and 3 at 3.24 Å), 4 Pd (1 at 2.90 and 3 at 3.21 Å) and 6 Ga (3 at 3.46 and 3 at 3.55 Å)", "Pd": "3 Ga at 2.51 Å, 3 Cu at 2.62 Å and 4 Ca (1 at 2.90 and 3 at 3.21 Å)", "Cu": "3 Ga at 2.53 Å, 3 Pd at 2.62 Å and 4 Ca (1 at 2.86 and 3 at 3.24 Å)", "Ga": "3 Pd at 2.51 Å, 3 Cu at 2.53 Å and 6 Ca (3 at 3.46 and 3 at 3.55 Å) [distorted icosahedron]"}, "lowest_mixture_of_other_formulas": [{"formula": "CaPdGa", "space_group": "Pnma", "share_of_atoms": 0.75, "formation_energy_eV_per_atom": -0.773, "structure_is_by_analogy": true}, {"formula": "Cu", "share_of_atoms": 0.25}], "energy_above_that_mixture_meV_per_atom": 66}, "notes_on_the_results": {"notes": ["No lower state came from starting with parallel or opposed spins."]}, "run_times": {"relaxation_and_ground_state": ["The learned potential PET-MAD, first guess at the structure, which DFT may not use (4 atoms): 12 s on 4 vCPUs (Intel Xeon).", "r²SCAN single point, 8 runs: from 6 s (4 atoms, 448 k-points, light settings) to 42 s (8 atoms, 224 k-points, spin-polarised, light settings) on 4 vCPUs (AMD EPYC), summing to 1.7 min.", "r²SCAN single point (8 atoms, 256 k-points, spin-polarised, light settings): 13 s on 16 vCPUs (AMD EPYC).", "r²SCAN relaxation (4 atoms, 675 k-points, 7 steps): 18 s on 4 vCPUs (AMD EPYC).", "r²SCAN relaxation (4 atoms, 3,125 k-points, 5 steps): 20 s on 16 vCPUs (AMD EPYC).", "r²SCAN single point with band energies (4 atoms, 675 k-points, bands at 292 k-points): 20 s on 4 vCPUs (AMD EPYC).", "Together these used 19 vCPU-minutes."]}}